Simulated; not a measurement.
{"formula": "Zn3MnO4", "space_group": "Pmn2_1", "property": "magnetic ordering temperature, exchange couplings and magnons", "method": {"name": "r²SCAN+U (U = 1.7 eV on Mn) fit to collinear orders' energies, with a classical Monte Carlo", "program": "The DFT code and UppASD 6.0.2", "known_error": "On oxides and fluorides with a U it was mostly too low, and came within a quarter of the measured ordering temperature for 7 of 9 in our first test but only 1 of 11 in a second, where it gave 0.1 to 2 times the measured one, and it was far too high for a ferromagnetic iodide."}, "notes": ["These values belong to the calculated collinear order, which may well not be the real one, and another order would have others.", "The couplings are from the energies of collinear orders, with the relaxed crystal held. 21 runs were made, in cells of up to 32 atoms. The k-meshes have 48 to 96 points.", "The model leaves out anisotropy, which can hold a collinear order against a small gain.", "The Curie–Weiss temperature is much rougher than an ordering temperature, and can have the wrong sign where couplings compete.", "A coupling's neighbours are the number of such pairs that an atom of its first site has, on average.", "With the same couplings, quantum spins S would have mean-field and Curie–Weiss temperatures (S + 1)/S times as large as these classical ones.", "With a U the couplings and magnons may still be too strong. Classical spins order too low, which can hide that in the temperature.", "The remaining notes are on the crystal's structure and ground state.", "In our tests on oxides of divalent Mn or Ni, the gap in r²SCAN with a U was mostly too narrow, by up to 1.8 eV.", "r²SCAN+U can choose the wrong magnetic order, or give one to a crystal that really has none."], "caution": "Some of these results are doubtful; see the notes after them.", "structure": {"cell": {"a": 6.547, "b": 5.672, "c": 5.264}, "sites": [["Zn", "2a", 0, 0.1719, 0], ["Zn", "4b", 0.2494, 0.665, 0.0007], ["Mn", "2a", 0, 0.8353, 0.5005], ["O", "2a", 0, 0.1793, 0.6243], ["O", "2a", 0, 0.8371, 0.1067], ["O", "4b", 0.2434, 0.3379, 0.1253]], "relaxed_in": "r²SCAN+U (U = 1.7 eV on Mn)", "starting_structure": "a calculated one from the Alexandria database"}, "values": {"curie_temperature_K": null, "mean_field_temperature_K": null, "curie_weiss_temperature_K": 2.9, "model_keeps_the_order": false, "magnon_bandwidth_meV": null, "mean_spins_with_what_they_induce_μB": {"Mn": 5.0}, "chief_couplings": [{"pair": "Mn–Mn", "distance_Å": 4.6, "neighbours": 4, "J_meV": -0.03}, {"pair": "Mn–Mn", "distance_Å": 5.26, "neighbours": 2, "J_meV": -0.09}, {"pair": "Mn–Mn", "distance_Å": 5.67, "neighbours": 2, "J_meV": 0.27}, {"pair": "Mn–Mn", "distance_Å": 5.67, "neighbours": 4, "J_meV": 0.15}, {"pair": "Mn–Mn", "distance_Å": 6.55, "neighbours": 2, "J_meV": -0.1}, {"pair": "Mn–Mn", "distance_Å": 7.74, "neighbours": 2, "J_meV": 0.01}, {"pair": "Mn–Mn", "distance_Å": 8.4, "neighbours": 4, "J_meV": 0.01}, {"pair": "Mn–Mn", "distance_Å": 8.66, "neighbours": 4, "J_meV": 0.01}]}, "ground_state": {"method": "r²SCAN+U", "program": "dft", "energy_above_hull_meV_per_atom": 12, "magnetic_order": "ferromagnetic", "kind_of_order_is_decided_in_this_method": false}, "notes_on_the_results": {"notes": ["They are fitted to E = −Σ J e·e over pairs of unit vectors, so a positive J favours parallel spins. There are 8 couplings, out to 8.7 Å, which take in those of longer bonds. The fit has no separate term for one bond within that reach. The fit misses the energies by 0.01 meV per spin, where those energies span 1.3 meV per spin. One of the orders lies 0.07 meV per spin below the calculated order.", "All of one atom's couplings add up to: Mn +0.75 meV.", "Cooled in UppASD, the model ends in another collinear order, 0.06 meV per spin below this order. That gain is 14.6% of the cooled state's energy. In that state the Mn–Mn pairs at 5.67 Å that are parallel in this order have a mean cosine of +0.33, and the Mn–Mn pairs at 6.55 Å that are parallel in this order have a mean cosine of −1.00.", "In a classical Monte Carlo (UppASD) the cooled state orders at 1.9 K, against 3.4 K in mean field. Since that state isn't the collinear order that was calculated, neither of its temperatures is given as a value.", "The remaining notes are on the crystal's structure and ground state.", "The magnetic order is undecided, since the lowest states are too close to rank with confidence.", "The gap depends on the order: in r²SCAN+U and on the same k-points, another state, with opposed spins and no net moment, has a gap that is 0.39 eV wider."]}, "run_times": {"this_property": ["r²SCAN+U single point, 20 runs (spin-polarised): from 15 s (32 atoms, 4×4×4 k-mesh) to 41 s (32 atoms, 60 k-points) on 16 vCPUs (AMD EPYC), summing to 8.5 min.", "r²SCAN+U single point (16 atoms, 96 k-points, spin-polarised): 32 s on 4 vCPUs (AMD EPYC).", "UppASD, classical Heisenberg Monte Carlo temperature scan with the model's ground state (2 spins and 24 couplings per cell, supercells of some thousands of spins): 22 s on 16 vCPUs (Intel Xeon).", "Together these used 2.4 vCPU-hours."]}}